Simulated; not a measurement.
{"formula": "Ga4Sn", "space_group": "C2/m", "property": "Bader charges", "method": {"name": "r²SCAN, with Bader's analysis of the density", "program": "our DFT code", "known_error": "In our tests on over 100 crystals, our DFT code's and VASP's mean charges of an element differed by 0.01 e in the median, and by about 0.3 e at most, in perchlorates, where our DFT code's match a calculation with all the electrons."}, "notes": ["Sites are numbered by element in the order of the structure's list, and are given only where an element's atoms differ by 0.05 e or more.", "A Bader charge is not an oxidation state: in a salt it's usually smaller, and in an alloy it also counts how the atoms share the space.", "Our own script averages the atoms' charges, and gives any maximum of the density on a bond between two like atoms of a non-metal or metalloid to those atoms.", "Electrons between the atoms, as in an electride, count as an atom's unless the density has a maximum there.", "The values leave out spin–orbit coupling.", "The remaining notes are on the crystal's structure and ground state.", "r²SCAN puts grey tin, the reference for Sn, about 0.1 eV per atom too far below white tin, the metal (against the real difference in Mehl et al., arXiv:2010.07168). So a metal's formation energy can be about 0.1 eV too high for each Sn atom, as our fit to measured intermetallics also finds, with a wide scatter. That changes its energy above the hull only where elemental Sn is a competing phase."], "caution": "The crystal's structure or ground state is in some doubt; see the notes after the results.", "values": {"mean_charges_e": {"Ga": -0.06, "Sn": 0.25}, "charges_of_unlike_sites_e": {"Ga1": 0.0, "Ga2": -0.13}, "mean_basin_volumes_Å3": {"Ga": 19.9, "Sn": 26.6}}, "structure": {"cell": {"a": 7.741, "b": 4.255, "c": 6.589, "beta": 101.61}, "sites": [["Ga", "4i", 0.2892, 0, 0.6618], ["Ga", "4i", 0.3771, 0, 0.2824], ["Sn", "2a", 0, 0, 0]], "relaxed_in": "r²SCAN", "starting_structure": "a calculated one from the Alexandria database"}, "ground_state": {"method": "r²SCAN", "program": "our DFT code", "energy_above_hull_meV_per_atom": 107, "magnetic_order": "none"}, "notes_on_the_results": {"notes": ["The remaining notes are on the crystal's structure and ground state.", "Started from a learned potential's guess instead, DFT relaxes the crystal into another form, with space group P-3m1 and 20.90 Å³ per atom, which is 24 meV per atom lower, and which the energy above the hull doesn't count."]}, "run_times": {"this_property": ["Our DFT code, r²SCAN single point with Bader charges (5 atoms, 960 k-points): 27 s on 4 vCPUs (AMD EPYC)."]}}